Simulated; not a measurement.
{"formula": "Ba3W2O9", "space_group": "R-3m", "property": "Seebeck coefficient against doping and temperature", "of": {"carriers": "electrons"}, "method": {"name": "Boltzmann equation at a constant relaxation time, on HSE06's bands with spin–orbit coupling, as our own script fitted them to its levels and r²SCAN's", "program": "The DFT code and BoltzTraP2 26.3.1", "known_error": "In our only tests with gaps over 1 eV in r²SCAN, on three oxides and TiCoSb, whose gaps reach 2.2 eV, it fell short of all 14 measured coefficients, typically by a third."}, "notes": ["BoltzTraP2 interpolated the bands from 111 k-points that symmetry leaves distinct, and misses further points near the edges by about 1 meV.", "Each mass is that of one parabolic band with as many electrons and the same conductivity or Seebeck coefficient.", "The values without an axis are for grains of all orientations side by side.", "While one sign of carrier conducts, the coefficient depends on how the relaxation time changes with energy, and not on its length. The second set of values has scattering in proportion to the density of states, which in doped crystals missed measurements by more, nearly always falling short, and sometimes had the wrong sign.", "Doping only moves the Fermi level in the static crystal's bands, which is crude at 10²¹ per cm³. Phonon drag and polarons are left out, and whether the crystal can be so doped or so heated isn't calculated.", "The remaining notes are on the crystal's structure and ground state.", "In a wide-gap oxide of Ti, V, Nb, Ta, Mo or W, the gap in r²SCAN is typically 0 to 15% below the measured edge of absorption, by our tests."], "caution": "Some of these results are doubtful; see the notes after them.", "structure": {"cell": {"a": 5.742, "c": 20.9}, "sites": [["Ba", "3a", 0, 0, 0], ["Ba", "6c", 0, 0, 0.2122], ["W", "6c", 0, 0, 0.3944], ["O", "9e", 0.5, 0, 0], ["O", "18h", 0.1584, 0.8416, 0.5624]], "relaxed_in": "r²SCAN", "starting_structure": "a calculated one from the Open Quantum Materials Database"}, "values": {"net_doping_per_cm3": [1e+18, 1e+19, 1e+20, 1e+21], "seebeck_coefficient_microvolt_per_K": {"300 K": [-510, -315, -142, -36], "600 K": [-614, -417, -228, -89], "900 K": [-684, -487, -294, -138]}, "seebeck_coefficient_with_scattering_by_density_of_states_microvolt_per_K": {"300 K": [-444, -250, -83, 1], "600 K": [-540, -343, -155, -17], "900 K": [-601, -403, -210, -51]}, "seebeck_coefficient_by_axis_microvolt_per_K": {"a": {"300 K": [-513, -318, -146, -38], "600 K": [-619, -422, -233, -93], "900 K": [-690, -492, -300, -142]}, "c": {"300 K": [-493, -297, -118, -15], "600 K": [-578, -380, -189, -40], "900 K": [-632, -434, -240, -72]}}, "conductivity_over_relaxation_time_1e18_per_ohm_m_s": {"300 K": [0.025, 0.25, 2.3, 14], "600 K": [0.02, 0.2, 1.9, 13], "900 K": [0.016, 0.16, 1.5, 12]}, "conductivity_over_relaxation_time_by_axis_1e18_per_ohm_m_s": {"a": {"300 K": [0.032, 0.32, 3.0, 20], "600 K": [0.026, 0.26, 2.5, 18], "900 K": [0.021, 0.21, 2.1, 16]}, "c": {"300 K": [0.011, 0.11, 0.92, 3.1], "600 K": [0.0073, 0.072, 0.63, 2.7], "900 K": [0.0047, 0.046, 0.43, 2.3]}}, "fermi_level_above_the_conduction_band_bottom_eV": {"300 K": [-0.09, -0.03, 0.06, 0.23], "600 K": [-0.24, -0.12, 0.01, 0.21], "900 K": [-0.43, -0.25, -0.06, 0.17]}, "conductivity_mass_in_electron_masses": {"300 K": [1.1, 1.1, 1.2, 2.0], "600 K": [1.4, 1.4, 1.5, 2.2], "900 K": [1.8, 1.8, 1.8, 2.4]}, "seebeck_mass_in_electron_masses": {"300 K": [1.1, 1.1, 1.2, 1.2], "600 K": [1.3, 1.3, 1.3, 1.6], "900 K": [1.5, 1.5, 1.5, 1.8]}, "highest_power_factor_over_relaxation_time_1e10_W_per_m_K2_s": {"300 K": 4.6, "600 K": 12, "900 K": 22}, "doping_at_that_power_factor_per_cm3": {"300 K": 1e+20, "600 K": 3e+20, "900 K": 1e+21}, "seebeck_coefficient_at_that_power_factor_microvolt_per_K": {"300 K": -128, "600 K": -147, "900 K": -138}, "gap_of_these_bands_eV": 4.08}, "ground_state": {"method": "r²SCAN", "program": "dft", "energy_above_hull_meV_per_atom": 0, "magnetic_order": "none"}, "notes_on_the_results": {"notes": ["The bands are r²SCAN's, corrected by a fit to HSE06's own levels at 35 k-points. Near the edges the fit misses a point that is left out of it by about 2 meV, on average.", "The bands have a gap of 4.08 eV, against a gap of 3.09 eV in r²SCAN with spin–orbit coupling.", "Within 0.3 eV of their bottom, the conduction bands have minima at Γ (one valley).", "The highest power factor is sought among the dopings of 10¹⁷ to 10²¹ per cm³ that give the coefficient the carriers' own sign, and leave the Fermi level within 0.5 eV of the gap. At 900 K it is still rising at one of those limits."]}, "run_times": {"this_property": ["r²SCAN+SOC single point with band energies, 4 runs (14 atoms, 4×4×4 k-mesh): from 8 s (bands at 5 k-points) to 34 s (bands at 113 k-points) on 16 vCPUs (AMD EPYC), summing to 66 s.", "Gaussian-process model of a hybrid's correction to the bands, 3 runs: 2 s each on 4 vCPUs (AMD EPYC), summing to 6 s.", "HSE06+SOC single point with band energies, 2 runs (14 atoms, 25 k-points, light settings): 92 s (bands at 12 k-points) and 95 s (bands at 18 k-points) on 16 vCPUs (AMD EPYC).", "BoltzTraP2, band interpolation and Boltzmann transport (14 atoms, 13 bands, 111 irreducible k-points): 5 s on 4 vCPUs (AMD EPYC).", "BoltzTraP2, band interpolation and search for valleys (14 atoms, 13 bands, 111 irreducible k-points): 3 s on 4 vCPUs (AMD EPYC).", "Together these used 68 vCPU-minutes."]}}